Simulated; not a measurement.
{"formula": "CaMg4Cu2", "space_group": "Cmmm", "property": "optical response and colour of a metal", "method": {"name": "r²SCAN", "program": "dft", "known_error": "In our tests on 21 metals, its reflectance near 633 nm missed the measured one by 4 percentage points in the median, but by 19 to 28 in copper, TiN and AuAl₂, and in an earlier test by 38 in VN."}, "notes": ["The spectrum is that of independent particles, without local fields or spin–orbit coupling. The free electrons' damping isn't calculated, but taken as 0.1 eV. The transitions between bands are smeared by 0.1 eV, and their lifetimes, which would smooth peaks and dips, are left out.", "A reflectance is a flat surface's at normal incidence, and the colour is that of its mirror reflection in daylight. They and ε are means over polarisations. The film is free-standing and has that mean ε, and the sunlight is AM1.5G. The sphere is far smaller than the wavelength, and a value for a range is a mean over photon energy. The dip is the lowest clear local minimum from 390 to 750 nm, and its place is only rough.", "r²SCAN puts the filled d bands of Cu too high, so any transitions from them begin too low, in a true metal by some tenths of an eV.", "The lowest plasmon is taken as the first energy at which ε₁ rises through zero with an ε₂ under 2, or under 5 if that zero is sharp. The strongest peak of energy loss can lie far higher. Over 8 eV ε₁ often grazes zero, so the plasmon can be many eV wide, and another zero could have counted. Its energy hasn't been tested against measurement."], "values": {"unscreened_plasma_energy_of_free_electrons_eV": 6.76, "least_unscreened_plasma_energy_over_polarisations_eV": 6.59, "polarisation_of_plasmon_and_onset": "none, as they are those of the mean ε", "lowest_plasmon_eV": 10.57, "interband_onset_eV": null, "reflectance_percent": {"450 nm": 68, "550 nm": 80, "633 nm": 82, "650 nm": 83}, "permittivity_at_633_nm": {"ε1": -17, "ε2": 8.2}, "dip_in_reflectance": {"wavelength_nm": 440, "reflectance_percent": 68}, "interband_ε2": {"0.5 eV": 101, "0.75 eV": 47, "1 eV": 24, "1.25 eV": 18, "1.5 eV": 11, "2 eV": 7.6, "3 eV": 5.9, "5 eV": 1.6}, "plasmonic_quality_−ε1/ε2_at_633_nm": 2.0, "colour_CIELAB": {"L*": 91, "a*": -1, "b*": 8, "C*": 8}, "sunlight_absorbed_by_an_opaque_piece_percent": 16, "daylight_through_a_10_nm_film_percent": 38, "width_of_hyperbolic_range_eV": 0.0, "absorption_of_a_small_sphere_in_water_um2_per_um3": {"400 to 700 nm": 20, "700 to 1350 nm": 1.7}, "mean_interband_ε2_from_800_to_2500_nm": 33}, "structure": {"cell": {"a": 4.256, "b": 16.016, "c": 4.327}, "sites": [["Ca", "2a", 0, 0, 0], ["Mg", "4i", 0, 0.3256, 0], ["Mg", "4j", 0, 0.1754, 0.5], ["Cu", "4j", 0, 0.4261, 0.5]], "relaxed_in": "r²SCAN", "starting_structure": "a calculated one from the Alexandria database"}, "ground_state": {"method": "r²SCAN", "program": "dft", "energy_above_hull_meV_per_atom": 78, "magnetic_order": "none"}, "notes_on_the_results": {"notes": ["The free electrons' plasma energy is 6.76 eV (6.8 along a, 6.6 along b and 6.9 along c). With the transitions between bands, the lowest plasmon lies at 10.57 eV, where the mean ε₁ rises through zero and ε₂, with the free electrons' part, is 0.42.", "The mean ε₂ of the transitions between bands is already over 1 at 0.3 eV, the lowest energy that is looked at, so no onset is given. A clear window, in which it stays under 1 just above the plasmon, is looked for only where the plasmon lies under 5 eV.", "At 633 nm, depending on the polarisation, it reflects 80% along a, 83% along b and 84% along c, a contrast of 4 points.", "Between 0.5 and 5 eV, a small sphere of it in water absorbs with its most prominent peak at 4.75 eV, where its cross-section for each volume is 282 μm² per μm³ and ε is −3.7 + 1.5i for the polarisation that absorbs most. The sphere's plasmon needs ε₁ near −3.5 and a small ε₂."]}, "run_times": {"this_property": ["r²SCAN single point with independent-particle optics (7 atoms, 400 k-points, 100-point k-mesh for the optics, 95 bands, k·p interpolation between the k-points): 47 s on 4 vCPUs (Intel Xeon)."]}}